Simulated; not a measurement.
{"formula": "LiAl", "space_group": "Fd-3m", "property": "relaxed structure and ground state", "method": {"name": "LDA", "program": "dft", "in_general": "The crystal is relaxed with density functional theory in a plane-wave PAW code, using LDA, the local density approximation, with spin. DFT starts from a learned potential's guess (PET-MAD or PET-OMat) where that lies near the starting structure, and from the starting structure too where the guess goes far. A few collinear magnetic orders are tried wherever a moment survives, and the relaxation keeps the starting symmetry unless such an order lowers it. All this is at 0 K, for perfectly ordered crystals, without zero-point energy, spin–orbit coupling, a Hubbard U or long-range dispersion forces.", "caveats": ["Its PAW files were made for PBE, and in tests two programs' LDA formation energies typically differed by 0.01 eV per atom, and by 0.02 in oxides."]}, "structure": {"origin_choice": 2, "cell": {"a": 6.242}, "sites": [["Li", "8a", 0.125, 0.125, 0.125], ["Al", "8b", 0.375, 0.375, 0.375]], "relaxed_in": "LDA", "starting_structure": "a calculated one from the Materials Project", "before_relaxation": {"space_group": "Fd-3m", "origin_choice": 2, "cell": {"a": 6.327}, "sites": [["Li", "8a", 0.125, 0.125, 0.125], ["Al", "8b", 0.375, 0.375, 0.375]]}}, "values": {"volume_Å3_per_atom": 15.2, "density_g_per_cm3": 1.85, "formation_energy_eV_per_atom": -0.205, "band_gap_eV": 0.0, "magnetic_order": "none"}, "notes_on_the_results": {"notes": ["Relaxed LiAl: space group Fd-3m, 4 atoms in the primitive cell, 15.20 Å³ per atom, 1.85 g/cm³", "Neighbours: Li has 4 Li at 2.70 Å and 10 Al (4 at 2.70 and 6 at 3.12 Å). Al has 10 Li (4 at 2.70 and 6 at 3.12 Å) and 4 Al at 2.70 Å.", "Formation energy: −0.205 eV per atom, from bcc Li (space group Im-3m) and fcc Al (space group Fm-3m).", "Magnetism: no moments survive from a start with parallel spins.", "Band gap (LDA): none, as the valence and conduction bands overlap, by at least 0.47 eV. The density of states at the Fermi level, averaged over about 0.1 eV, is 0.20 per eV per atom."]}, "run_times": {"this_calculation": ["LDA single point, 3 runs (4 atoms): from 4 s (8×8×8 k-mesh, light settings) to 9 s (5×5×5 k-mesh, spin-polarised) on 4 vCPUs (Intel Xeon), summing to 21 s.", "LDA relaxation, 2 runs (4 atoms): 6 s (9×9×9 k-mesh, 2 steps) and 17 s (15×15×15 k-mesh, 4 steps) on 4 vCPUs (Intel Xeon).", "LDA single point with band energies, 4 runs (4 atoms, 9×9×9 k-mesh): from 7 s (bands at 26 k-points) to 10 s (bands at 377 k-points) on 4 vCPUs (Intel Xeon), summing to 33 s.", "Together these used 5.1 vCPU-minutes."]}}